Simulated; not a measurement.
{"film": "amorphous In–Ga–Zn oxide (In:Ga:Zn = 10:1:1)", "defect": "one added H", "method": "Plane-wave PAW DFT in VASP 6.6.1, with the potentials In_d, Ga_d_GW, Zn, O and H, at 450 eV, in a periodic amorphous cell of about 72 metal atoms, made self-consistent at the one k-point (¼, ¼, ¼). Each run begins with a rough one in PBEsol, which in a charged cell gives a BRMIX warning, as it starts from neutral atoms. Every run is a single point at a structure that r²SCAN relaxed in our DFT code, in a cell that a learned potential had quenched. A defect's structure is a minimum from a search about one site. It needn't be the lowest there, nor its charge the stable one. The cell has one defect for about 100 O, and a uniform background cancels any charge. Its O are matched to the perfect film's by the least movement, which also names any vacant site, and a distance from the defect is from the nearest of that site and its H. r²SCAN and LAK are meta-GGAs, and HSE06 is a screened hybrid. A shift is a core electron's binding energy, as XPS sees it, less its element's mean in the perfect cell. An initial-state shift has no hole, and is that of the depth of r²SCAN's 1s level, for the metals too. A shift with the hole comes from the cost in total energy of taking an electron from one atom's O 1s, In 3d, Ga 2p or Zn 2p shell and out of the cell, while the valence electrons relax, without spin, and the atoms and the other core electrons are held. That cost less the 1s level's depth is set against its mean over eight O, or two atoms of that metal, drawn at random from the perfect cell, and the difference is added to the initial-state shift. A defect's cell is aligned with the perfect one on the levels of the half of the atoms that lie furthest from the defect. The atoms described are any hydroxyl's O, the nearest metal to any H on metal and, where electrons are trapped, the nearby metal or pair of metals whose spheres gain most s electrons in r²SCAN. Beside an H, those must also match the metals that hold the electrons in our DFT code. If that leaves no O or no metal, the most changed one is added, which is that within 4 Å whose 1s level the defect moves most, up or down. In, Ga and Zn count as bonded to O within 2.65, 2.35 and 2.5 Å, and to H within 2.45, 2.2 and 2.25, and H to O within 1.3.", "film's_making": "The film is modelled by 7 cubic, periodic and stoichiometric cells of 177 atoms, with no surface and no hydrogen of their own. A learned potential cooled each from a melt, at 30 K/ps from 1,900 to 700 K, at no pressure. Most compositions were cooled more slowly, but those like this one then tend to crystallise. 1 more of this film's cells was dropped for beginning to crystallise. r²SCAN relaxed the cells to zero pressure, though a cube keeps a shear stress of about 1 GPa, and aged them: it put a vacancy (neutral, and +2) or a proton at each O, or a hydride beside each metal atom, relaxed, undid that and relaxed again, and kept any form that was over 0.04 eV lower with no O–O or metal–metal bond. A wider search can still find lower ones. A sputtered or ALD film isn't made so, and its structure may differ.", "known_errors": "An initial-state shift can have the wrong sign beside a defect: in our first 450 or so defects, r²SCAN's hole added 0.4 to 1.0 eV at a hydroxyl, and took 0.3 to 1.0 eV from a metal with trapped electrons, 0.2 ± 0.1 from a hydride's metal and 0.1 ± 0.2 from an O beside a vacancy. Beside a charged defect that was alone, with no free carriers, the shifts would be roughly 0.2 eV higher for each positive charge and lower for each negative one, which can be 100% of them, and that isn't added. The few drawn atoms leave the zero of the shifts with a hole unsure by about 0.04 eV, or 8% of a shift of 0.5 eV. In five defects' cells, a cutoff of 600 eV or four k-points moved r²SCAN's shifts by at most 0.01 eV, or 2% of their mean size. Between gases, such shifts were within about 5% of those of PySCF with all electrons, though each metal had only two or three gases. No larger cell was tried, and no second code has repeated a film.", "lab_check": "Against hydroxyls' measured O 1s shifts in eight crystalline hydroxides and oxyhydroxides, r²SCAN's were 14% (0.16 eV) off on average, mostly too small, which passes our bar of 25%. LAK's and HSE06's were 12% off. In amorphous InGaZnO₄, ZnGa₂O₄ and ZnAl₂O₄, seven separations of O 1s from a metal's line, less the same in that metal's own oxide, were 92% (0.23 eV) off in r²SCAN, which misses that bar, though the sources themselves scatter by 0.1 to 0.3 eV. The shifts of metal–metal bonds in GaSe and InSe had the right sign and were 33% too small, but are too few for a test. No shift at a vacancy or a hydride was checked.", "series": "XPS shifts: added H atoms in amorphous In–Ga–Zn oxide (In:Ga:Zn = 10:1:1)", "cell": {"name": "cell 6, site 133", "atoms_with_no_defect": "In60 Ga6 Zn6 O105", "side_Å": 13.31, "film's_density_g/cm³": 6.57}, "charge": "−1", "hydrogen_is": "a hydroxyl", "atoms_within_4_Å_of_the_defect_or_described_below,_by_their_numbers_in_this_cell,_xyz_in_Å": "H 177: 0.00 0.00 0.00; O 133: -0.98 0.01 -0.01; O 116: 1.82 -1.33 -0.68; In 2: -1.42 -0.63 -2.18; O 175: 1.87 1.52 -1.33; In 8: -1.65 1.58 1.54; Zn 67: 0.52 -1.02 2.67; O 74: -0.96 2.84 0.02; O 81: -1.15 -2.53 -1.11; O 159: -0.23 0.75 2.90; O 103: -0.17 -2.52 1.66; In 36: -2.20 -2.19 0.89; In 30: 0.87 -3.15 -0.11; In 57: 1.07 3.19 -0.26; O 112: -0.66 1.11 -3.12; In 7: -1.65 2.61 -1.95; O 130: -3.10 0.89 -1.81; In 18: 1.96 -1.68 -2.72; In 19: 3.54 -1.22 0.49; O 96: 2.48 -1.18 2.63; O 128: 1.84 2.92 1.69; In 25: -4.09 0.08 -0.07", "about_this_form": ["In r²SCAN this form's highest filled level lies over the conduction edge or within 0.3 eV of it, so in a larger cell the band may take its electrons.", "Its H is bonded as at charge +1, and metals nearby trap the two further electrons. Except in Ga-rich films with no In, such forms nearly always lie over their site's form at +1 in HSE06, even with the Fermi level at the conduction edge."], "atoms": [{"line": "O 1s of atom 133", "is": "a hydroxyl's O", "neighbours_(and_how_many_O_each_metal_has)": "In at 2.30 Å (6 O), In at 2.31 Å (6 O); H at 0.975 Å", "from_the_defect_Å": 0.98, "in_the_perfect_film": "In at 2.09 Å (5 O), In at 2.13 Å (5 O), In at 2.22 Å (6 O), In at 2.60 Å (6 O)", "moved_from_there_Å": 1.35, "initial-state_shift_in_r²SCAN_eV": 0.36, "of_which_the_change_from_the_perfect_film_eV": 0.33, "shift_with_the_hole_eV": {"r²SCAN": 0.9, "LAK": 1.01, "HSE06": 0.84}}, {"line": "In 3d of atom 36", "is": "a metal with a share of the trapped electrons", "neighbours": "O at 2.19, 2.23, 2.27 and 2.29 Å; nearest metal In at 3.10 Å", "from_the_defect_Å": 3.23, "in_the_perfect_film": "O at 2.09, 2.13, 2.15, 2.17 and 2.20 Å; nearest metal In at 3.32 Å", "moved_from_there_Å": 0.24, "s_electrons_gained_in_r²SCAN": 0.1, "initial-state_shift_in_r²SCAN_eV": 0.31, "of_which_the_change_from_the_perfect_film_eV": 0.12, "shift_with_the_hole_eV": {"r²SCAN": -0.39, "LAK": -0.42, "HSE06": -0.46}}, {"line": "In 3d of atom 25", "is": "a metal with a share of the trapped electrons", "neighbours": "O at 2.15, 2.16, 2.26 and 2.28 Å; nearest metal In at 3.10 Å", "from_the_defect_Å": 4.09, "in_the_perfect_film": "O at 2.11, 2.13, 2.13, 2.13 and 2.17 Å; nearest metal In at 3.17 Å", "moved_from_there_Å": 0.34, "s_electrons_gained_in_r²SCAN": 0.1, "initial-state_shift_in_r²SCAN_eV": 0.54, "of_which_the_change_from_the_perfect_film_eV": 0.54, "shift_with_the_hole_eV": {"r²SCAN": -0.12, "LAK": -0.17, "HSE06": -0.17}}], "other_atoms_within_4_Å": {"columns": "the atom (and its neighbours), its distance from the defect in Å, its initial-state shift in r²SCAN, and the change in that from the perfect film, in eV", "rows": ["O 116 (In3) 2.36 0.16 -0.05", "In 2 (6 O) 2.67 0.13 -0.27", "O 175 (In3) 2.75 -0.36 0.04", "In 8 (6 O) 2.76 -0.05 0.28", "Zn 67 (4 O) 2.91 -0.07 -0.07", "O 74 (In3) 3.00 -0.29 -0.02", "O 81 (In4) 3.00 -0.12 -0.26", "O 159 (In2Zn2) 3.00 -0.16 -0.13", "O 103 (In3Zn) 3.02 0.09 -0.20", "In 30 (6 O) 3.27 -0.30 -0.18", "In 57 (6 O) 3.38 -0.25 -0.01", "O 112 (In4) 3.38 -0.09 -0.06", "In 7 (6 O) 3.65 0.02 0.14", "O 130 (In4) 3.70 0.15 0.05", "In 18 (5 O) 3.75 0.39 0.05", "In 19 (6 O) 3.78 0.21 -0.14", "O 96 (In3Zn) 3.80 0.19 -0.11", "O 128 (In2Zn2) 3.84 -0.36 -0.10"]}, "initial-state_shifts_in_r²SCAN_of_the_cell's_104_O_other_than_a_hydroxyl's": {"mean_change_from_the_perfect_film_of_the_10_within_4_Å_eV": -0.08, "greatest_eV": {"here": 0.77, "at_the_same_sites_in_the_perfect_film": 0.9}, "number_over_+0.8_eV": {"here": 0, "at_the_same_sites_in_the_perfect_film": 1}}, "rough_addition_to_the_shifts_beside_the_defect_if_it_were_alone,_with_no_background_or_free_carriers,_as_a_point_charge_in_the_film's_calculated_static_permittivity_eV": -0.17, "mean_seconds_for_one_hole_on_16_vCPUs,_with_the_last_two_starting_from_r²SCAN's_orbitals": {"the start in PBEsol": 251, "r²SCAN": 391, "LAK": 661, "HSE06": 2648}, "run_times": ["r²SCAN ground state, with core levels and field gradients, in VASP, 2 runs (177 to 178 atoms): 414 to 793 s each on 16 vCPUs (AMD EPYC).", "single points with a core hole in r²SCAN, then LAK, then HSE06, in VASP, 3 runs (178 atoms): 3,609 to 4,234 s each on 16 vCPUs (AMD EPYC, Intel Xeon).", "LAK ground state, with core levels and field gradients, in VASP (178 atoms): 751 s on 16 vCPUs (Intel Xeon).", "HSE06 ground state, with core levels and field gradients, in VASP (178 atoms): 3,468 s on 16 vCPUs (AMD EPYC)."]}